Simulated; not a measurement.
{"formula": "C20H20Cl14Hg3N4", "space_group": "P-1", "property": "electric field gradients and quadrupole couplings", "method": {"name": "r²SCAN+rVV10", "program": "dft", "known_error": "These runs use's own PAW data, which differ from the ground state's."}, "notes": ["The gradients are for atoms at rest. Vzz is the tensor's principal value of largest size. A coupling is the size of eQVzz/h, for the isotope's tabulated quadrupole moment Q (Stone, IAEA, INDC(NDS)-0833, 2021). A site's number counts its element's sites in the structure's order.", "Spin–orbit coupling is left out, which can move the gradients at and beside Hg. In our tests it moved some heavy elements' by next to nothing, and Bi's in Bi₂Se₃ by over half.", "Our tests had no ²H, and no ¹⁴N in a molecule. Where water or a CH₃, NH₃ or NH₄ group turns, a measured coupling is an average, and can be far smaller.", "The remaining notes are on the crystal's structure and ground state.", "In a crystal of molecules, the gap in r²SCAN+rVV10 was typically 35 to 45% narrower than by G₀W₀ in our tests."], "caution": "Some of these results are doubtful; see the notes after them.", "structure": {"cell": {"a": 7.095, "b": 9.921, "c": 13.014, "alpha": 86.95, "beta": 82.7, "gamma": 74.98}, "sites": [["N", "2i", 0.1968, 0.0564, 0.3947], ["N", "2i", 0.2811, 0.4947, 0.0741], ["H", "2i", 0.0057, 0.2707, 0.5909], ["H", "2i", 0.0706, 0.6781, 0.7344], ["H", "2i", 0.1597, 0.0819, 0.2392], ["H", "2i", 0.1759, 0.6809, 0.1519], ["H", "2i", 0.2309, 0.0363, 0.5512], ["H", "2i", 0.2248, 0.5394, 0.008], ["H", "2i", 0.2902, 0.9565, 0.3833], ["H", "2i", 0.3031, 0.5709, 0.3177], ["H", "2i", 0.3909, 0.3069, -0.0011], ["H", "2i", 0.4776, 0.8188, 0.8429], ["Hg", "1a", 0, 0, 0], ["Hg", "2i", 0.3529, 0.2185, 0.7885], ["C", "2i", 0.0066, 0.739, 0.6701], ["C", "2i", 0.0354, 0.2334, 0.5125], ["C", "2i", 0.0481, 0.6876, 0.57], ["C", "2i", 0.1185, 0.1304, 0.3142], ["C", "2i", 0.1596, 0.1039, 0.4917], ["C", "2i", 0.2517, 0.5717, 0.1592], ["C", "2i", 0.3196, 0.5099, 0.2491], ["C", "2i", 0.3751, 0.3586, 0.0717], ["C", "2i", 0.415, 0.3681, 0.2486], ["C", "2i", 0.4461, 0.2909, 0.1591], ["Cl", "2i", 0.0136, 0.7736, 0.954], ["Cl", "2i", 0.1429, 0.0603, 0.7676], ["Cl", "2i", 0.2045, 0.5263, 0.5492], ["Cl", "2i", 0.2078, 0.4627, 0.8409], ["Cl", "2i", 0.3761, 0.9028, 0.1063], ["Cl", "2i", 0.4624, 0.7651, 0.3957], ["Cl", "2i", 0.4919, 0.2882, 0.3611]], "relaxed_in": "r²SCAN+rVV10", "starting_structure": "a measured one from the Crystallography Open Database"}, "values": {"sites": {"N1": {"Vzz_1e21_V_per_m2": 2.08, "asymmetry": 0.33, "isotope": "14N", "quadrupole_coupling_size_MHz": 1.03, "highest_NQR_line_MHz": 0.855}, "N2": {"Vzz_1e21_V_per_m2": 1.83, "asymmetry": 0.66, "isotope": "14N", "quadrupole_coupling_size_MHz": 0.905, "highest_NQR_line_MHz": 0.828}, "H1": {"Vzz_1e21_V_per_m2": 2.76, "asymmetry": 0.07, "isotope": "2H", "quadrupole_coupling_size_MHz": 0.191, "highest_NQR_line_MHz": 0.146}, "H2": {"Vzz_1e21_V_per_m2": 2.6, "asymmetry": 0.06, "isotope": "2H", "quadrupole_coupling_size_MHz": 0.18, "highest_NQR_line_MHz": 0.137}, "H3": {"Vzz_1e21_V_per_m2": 2.51, "asymmetry": 0.08, "isotope": "2H", "quadrupole_coupling_size_MHz": 0.173, "highest_NQR_line_MHz": 0.133}, "H4": {"Vzz_1e21_V_per_m2": 2.58, "asymmetry": 0.09, "isotope": "2H", "quadrupole_coupling_size_MHz": 0.178, "highest_NQR_line_MHz": 0.138}, "H5": {"Vzz_1e21_V_per_m2": 2.62, "asymmetry": 0.07, "isotope": "2H", "quadrupole_coupling_size_MHz": 0.181, "highest_NQR_line_MHz": 0.139}, "H6": {"Vzz_1e21_V_per_m2": 2.88, "asymmetry": 0.12, "isotope": "2H", "quadrupole_coupling_size_MHz": 0.199, "highest_NQR_line_MHz": 0.155}, "H7": {"Vzz_1e21_V_per_m2": 2.21, "asymmetry": 0.18, "isotope": "2H", "quadrupole_coupling_size_MHz": 0.153, "highest_NQR_line_MHz": 0.121}, "H8": {"Vzz_1e21_V_per_m2": 2.68, "asymmetry": 0.08, "isotope": "2H", "quadrupole_coupling_size_MHz": 0.185, "highest_NQR_line_MHz": 0.142}, "H9": {"Vzz_1e21_V_per_m2": 2.63, "asymmetry": 0.06, "isotope": "2H", "quadrupole_coupling_size_MHz": 0.182, "highest_NQR_line_MHz": 0.139}, "H10": {"Vzz_1e21_V_per_m2": 2.67, "asymmetry": 0.07, "isotope": "2H", "quadrupole_coupling_size_MHz": 0.184, "highest_NQR_line_MHz": 0.141}, "Hg1": {"Vzz_1e21_V_per_m2": -51.9, "asymmetry": 0.19, "Vzz_axis": "towards a neighbouring Cl", "isotope": "201Hg", "quadrupole_coupling_size_MHz": 486, "highest_NQR_line_MHz": 244}, "Hg2": {"Vzz_1e21_V_per_m2": 13.4, "asymmetry": 0.75, "Vzz_axis": "towards a neighbouring Cl", "isotope": "201Hg", "quadrupole_coupling_size_MHz": 126, "highest_NQR_line_MHz": 68.5}, "C1": {"Vzz_1e21_V_per_m2": 3.15, "asymmetry": 0.39}, "C2": {"Vzz_1e21_V_per_m2": 2.91, "asymmetry": 0.26}, "C3": {"Vzz_1e21_V_per_m2": -3.99, "asymmetry": 0.23}, "C4": {"Vzz_1e21_V_per_m2": -3.77, "asymmetry": 0.9}, "C5": {"Vzz_1e21_V_per_m2": -3.35, "asymmetry": 0.91}, "C6": {"Vzz_1e21_V_per_m2": -3.69, "asymmetry": 0.88}, "C7": {"Vzz_1e21_V_per_m2": 2.85, "asymmetry": 0.33}, "C8": {"Vzz_1e21_V_per_m2": -3.8, "asymmetry": 0.89}, "C9": {"Vzz_1e21_V_per_m2": -4.08, "asymmetry": 0.19}, "C10": {"Vzz_1e21_V_per_m2": 2.93, "asymmetry": 0.31}, "Cl1": {"Vzz_1e21_V_per_m2": 22.1, "asymmetry": 0.05, "isotope": "35Cl", "quadrupole_coupling_size_MHz": 43.7, "highest_NQR_line_MHz": 21.9}, "Cl2": {"Vzz_1e21_V_per_m2": 14.3, "asymmetry": 0.25, "isotope": "35Cl", "quadrupole_coupling_size_MHz": 28.2, "highest_NQR_line_MHz": 14.2}, "Cl3": {"Vzz_1e21_V_per_m2": 35.9, "asymmetry": 0.25, "isotope": "35Cl", "quadrupole_coupling_size_MHz": 71.0, "highest_NQR_line_MHz": 35.8}, "Cl4": {"Vzz_1e21_V_per_m2": 15.8, "asymmetry": 0.16, "isotope": "35Cl", "quadrupole_coupling_size_MHz": 31.2, "highest_NQR_line_MHz": 15.6}, "Cl5": {"Vzz_1e21_V_per_m2": 16.0, "asymmetry": 0.15, "isotope": "35Cl", "quadrupole_coupling_size_MHz": 31.6, "highest_NQR_line_MHz": 15.9}, "Cl6": {"Vzz_1e21_V_per_m2": 9.15, "asymmetry": 0.39, "isotope": "35Cl", "quadrupole_coupling_size_MHz": 18.1, "highest_NQR_line_MHz": 9.26}, "Cl7": {"Vzz_1e21_V_per_m2": 35.6, "asymmetry": 0.26, "isotope": "35Cl", "quadrupole_coupling_size_MHz": 70.2, "highest_NQR_line_MHz": 35.5}}}, "ground_state": {"method": "r²SCAN+rVV10", "program": "dft", "energy_above_hull_meV_per_atom": 191, "magnetic_order": "none"}, "notes_on_the_results": {"notes": ["We haven't compared a gradient at Hg1 and Hg2 with measurement, so the known error doesn't cover it.", "Where the asymmetry is near 1, Vzz's sign and axis say little."]}, "run_times": {"this_property": ["r²SCAN+rVV10 single point with electric field gradients (61 atoms, 60 k-points): 4.6 min on 4 vCPUs (Intel Xeon)."]}}